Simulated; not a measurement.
{"formula": "CdGaON", "space_group": "Pca2_1", "property": "point defect", "of": {"defect": "S on N's site"}, "method": {"name": "r²SCAN supercell at one k-point, searched from several starting structures in PBEsol, relaxed in VASP, given its energies by single points in our DFT code, corrected for its size, and set against HSE06's band edges", "program": "VASP 6.6.1 for the supercells' structures, with our DFT code for their energies, our DFT code for the band edges and the permittivity, and pydefect 0.10.1 for the correction", "known_error": "Twenty donors' levels were 0.15 eV from measured ones on average, but the seven deeper than 0.1 eV were 0.4 off and the worst 1.4; formation energies were 0.5 eV off for Schottky and Frenkel pairs, nearly all in halides, and a like calculation of neutral oxygen vacancies was 0.8 eV off. All those tests but the oxygen vacancies' had VASP's energies for the supercells, and not our DFT code's. The cells weren't relaxed again in our DFT code, which would usually change the energies only slightly."}, "notes": ["Charges from +1 to −1 were calculated, in a supercell of 64 atoms whose images lie 10.5 Å apart. There, at one mean-value k-point, away from Γ, VASP relaxed ten defect structures with PBEsol, and then, with r²SCAN, the best at each charge that the defect held. A relaxation stops, often at its first step in the second functional, once it is predicted to gain under 4 meV more in the first or 8 meV in the second, and that gain is counted. One that runs out of steps may have up to 50 meV left. The size correction (after Kumagai and Oba) uses a static permittivity of 10.1 to 12.8 by axis.", "Only the nearest neighbours are listed, so longer bonds may be left out.", "The remaining notes are on the crystal's structure and ground state.", "The gap of an oxide of Zn, Cd, In or tetravalent Sn in r²SCAN is often half the real one."], "caution": "Some of these results are doubtful; see the notes after them.", "structure": {"cell": {"a": 5.803, "b": 6.92, "c": 5.347}, "sites": [["Cd", "4a", 0.0711, 0.1448, 0], ["Ga", "4a", 0.0909, 0.6051, 0.0097], ["O", "4a", 0.0479, 0.1516, 0.4268], ["N", "4a", 0.1042, 0.5937, 0.3694]], "relaxed_in": "r²SCAN", "starting_structure": "a calculated one from the Open Quantum Materials Database"}, "values": {"host_band_gap_eV": 1.65, "stable_charges": [1, 0], "further_charges_may_be_stable": true, "transition_levels": [{"charges": "+1/0", "above_valence_band_eV": 1.63, "below_conduction_band_eV": 0.02, "kind": "shallow donor"}], "formation_energy_with_fermi_level_at_valence_band_top_eV": {"+1": -0.41, "0": 1.23}, "formation_energy_with_fermi_level_in_mid_gap_eV": 0.42, "growth_for_these_energies": {"chemical_potentials_from_elements_at_0_K_eV": {"S": -1.62, "N": 0.0}, "in_equilibrium_with": ["the phases into which the crystal would decompose, in its place", "elemental Cd", "solid CdS from the Materials Project"]}}, "ground_state": {"method": "r²SCAN", "program": "our DFT code", "energy_above_hull_meV_per_atom": 51, "magnetic_order": "none"}, "notes_on_the_results": {"notes": ["Aligned by the mean electrostatic potential, HSE06's valence-band top lies 0.55 eV below r²SCAN's, and its conduction-band bottom 0.23 eV above r²SCAN's, whose gap is 0.87 eV with the supercell's settings. Unless it is said below, a deep level stays put while those edges move, so its depth changes by that edge's shift.", "The formation energies and levels are from single points in our DFT code with r²SCAN, at the same k-point, on the structures that VASP relaxed: the perfect cell's and the defect's at a charge of +1. The elements' energies are our DFT code's too, as the chemical potentials are. The structures, the spins, the orbitals that decide which states count and the band masses are VASP's. So are r²SCAN's own gap and band edges above.", "The level (+1/0) is shallow: no deeper state of its electron was found by a search that began in PBEsol, and a hydrogen-like model with a calculated band mass of 0.16 free-electron masses binds it by roughly 0.017 eV.", "At a charge of +1, it has 3 Ga at 2.28 Å and 1 Cd at 2.47 Å, where N had 3 Ga at 1.93 Å and 1 Cd at 2.19 Å.", "By these energies the crystal can't form from N₂ and O₂ at 1000 K and 1 bar (−1.03 eV for N and −1.10 eV for O), so, of the growths that its competing phases allow, the one that needs the least of those gases is taken, whether or not it is the best. These energies put the crystal 48 meV per atom above its competing phases of other formulas, so it is taken as level with them, which narrows the chemical potentials' range or fixes them.", "At a charge of −1 the extra electrons spread widely from each of the search's usual starting structures that settled in PBEsol, whose conduction band lies too low. So four distorted starting structures were relaxed again at a k-point where that band lies 0.99 eV higher. None gave a settled structure with those electrons localised in the gap. A DX centre isn't ruled out.", "With the Fermi level less than 0.41 eV above the valence-band top its energy is below zero, so it would form until it had pushed the Fermi level back. The supercell's shape and volume were held, and the strain around this S reaches its images, so the formation energies may be too high or too low."]}, "run_times": {"this_property": ["Our DFT code, r²SCAN single point (16 atoms, 48 k-points): 13 s on 4 vCPUs (Intel Xeon 6975P-C).", "Our DFT code, HSE06 single point (16 atoms, 90 k-points): 99 s on 16 vCPUs (AMD EPYC).", "Our DFT code, r²SCAN single point with band energies (16 atoms, 108 k-points, bands at 4 k-points): 3 s on one H100 GPU.", "Our DFT code, r²SCAN DFPT Γ-point phonons, permittivity and Born charges with their ground state (16 atoms, 120 k-points, 1,188-point k-mesh for the density and further k-points of its own for the field's response): 8.2 min on 16 vCPUs (AMD EPYC).", "pydefect, finite-size charge corrections, 9 runs: 2 to 3 s each on 4 vCPUs, summing to 26 s.", "Our DFT code, r²SCAN single point, 2 runs (64 atoms, 1 k-point): 22 s and 38 s (charged cell) on 4 vCPUs (Intel Xeon).", "Its runs, timed or not, include those on the perfect crystal, and any on an element, but not those behind its hull of competing phases."]}}